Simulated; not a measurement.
{"formula": "Sr2BiInSe5", "space_group": "Cmc2_1", "property": "Bader charges", "method": {"name": "r²SCAN+rVV10, with Bader's analysis of the density", "program": "our DFT code", "known_error": "In our tests on over 100 crystals, our DFT code's and VASP's mean charges of an element differed by 0.01 e in the median, and by about 0.3 e at most, in perchlorates, where our DFT code's match a calculation with all the electrons."}, "notes": ["Sites are numbered by element in the order of the structure's list, and are given only where an element's atoms differ by 0.05 e or more.", "A Bader charge is not an oxidation state: in a salt it's usually smaller, and in an alloy it also counts how the atoms share the space.", "Our own script averages the atoms' charges, and gives any maximum of the density on a bond between two like atoms of a non-metal or metalloid to those atoms.", "The values leave out spin–orbit coupling.", "The remaining notes are on the crystal's structure and ground state.", "With spin–orbit coupling a gap in r²SCAN+rVV10 is usually too narrow, so it needn't be nearer the real one than the gap without."], "caution": "The crystal's structure or ground state is in some doubt; see the notes after the results.", "values": {"mean_charges_e": {"Sr": 1.54, "Bi": 1.14, "In": 1.08, "Se": -1.06}, "charges_of_unlike_sites_e": {"Se1": -0.88, "Se2": -1.06, "Se3": -1.03, "Se4": -1.18, "Se5": -1.15}, "mean_basin_volumes_Å3": {"Sr": 19.8, "Bi": 23.4, "In": 19.6, "Se": 34.0}}, "structure": {"cell": {"a": 4.209, "b": 18.587, "c": 12.927}, "sites": [["Sr", "4a", 0, 0.1114, 0], ["Sr", "4a", 0, 0.1281, 0.3684], ["Bi", "4a", 0, 0.216, 0.6588], ["In", "4a", 0, 0.4441, 0.2399], ["Se", "4a", 0, 0.045, 0.6226], ["Se", "4a", 0, 0.282, 0.0065], ["Se", "4a", 0, 0.3128, 0.3222], ["Se", "4a", 0, 0.3627, 0.6812], ["Se", "4a", 0, 0.494, 0.9143]], "relaxed_in": "r²SCAN+rVV10", "starting_structure": "a calculated one from the Alexandria database"}, "ground_state": {"method": "r²SCAN+rVV10", "program": "our DFT code", "energy_above_hull_meV_per_atom": 0, "magnetic_order": "none"}, "notes_on_the_results": {"notes": ["The remaining notes are on the crystal's structure and ground state.", "Spin–orbit coupling narrows the gap in r²SCAN+rVV10 little, if at all. In our tests on such compounds of Pb, Bi or Po, that gap was typically 20 to 30% narrower than HSE06's, which may itself be too wide."]}, "run_times": {"this_property": ["Our DFT code, r²SCAN+rVV10 single point with Bader charges (18 atoms, 80 k-points): 28 s on 16 vCPUs (AMD EPYC)."]}}